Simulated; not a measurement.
{"formula": "NdTeF", "space_group": "P4/nmm", "property": "elastic stiffness", "method": {"name": "r²SCAN, from the stresses under strains of about 1% with the atoms relaxed, at 0 K", "program": "our DFT code", "known_error": "In our tests of r²SCAN on semiconductors and insulators without moments, the bulk modulus was typically 6% from the measured one (167 crystals), and the shear modulus 4%, mostly too high (57)."}, "notes": ["The constants are the independent ones, in Voigt's notation, with x along a and y in the plane of a and b.", "The first three moduli are a polycrystal's, as Hill's means of Reuss's and Voigt's bounds, and they give the sound speeds and the Debye temperature. The hydrostatic bulk modulus is a single crystal's, in the limit of zero pressure. The minimum conductivity is Cahill's estimate of what vibrations alone would carry in the same solid fully disordered, at high temperature, and isn't the crystal's.", "An elastically stable crystal can still have unstable vibrations.", "With 4f held in the core, any softening from those electrons' order or their response to a strain is left out. In our tests on 19 such crystals of trivalent lanthanides, eight of them elements, the bulk modulus was typically 4% from the measured one.", "The values leave out spin–orbit coupling.", "The remaining notes are on the crystal's structure and ground state.", "Nd is calculated as trivalent, with its 4f electrons held in the core, so their moment and levels are left out. Its PAW file is pslibrary's, regenerated with an added f projector that was set by agreement with VASP.", "With spin–orbit coupling a gap in r²SCAN is usually too narrow, so it needn't be nearer the real one than the gap without.", "The ground state's values with spin–orbit coupling are our DFT code's without it, plus the changes that VASP finds in r²SCAN, since our DFT code can't add it with our PAW files that hold 4f electrons in the core."], "caution": "The crystal's structure or ground state is in some doubt; see the notes after the results.", "structure": {"origin_choice": 2, "cell": {"a": 4.215, "c": 7.583}, "sites": [["Nd", "2c", 0.25, 0.25, 0.1963], ["Te", "2c", 0.25, 0.25, 0.6453], ["F", "2a", 0.75, 0.25, 0]], "relaxed_in": "r²SCAN", "starting_structure": "a calculated one from the Materials Project"}, "values": {"bulk_modulus_GPa": 75.6, "shear_modulus_GPa": 39.9, "young_modulus_GPa": 102, "poisson_ratio": 0.28, "elastically_stable": true, "elastic_constants_GPa": {"C11": 125, "C12": 58.4, "C13": 57.1, "C33": 93.4, "C44": 47.2, "C66": 59.4}, "density_g_per_cm3": 7.17, "hydrostatic_bulk_modulus_GPa": 74.8, "bulk_modulus_bounds_GPa": [74.8, 76.5], "shear_modulus_bounds_GPa": [37.7, 42.1], "universal_anisotropy_index": 0.61, "bulk_over_shear_modulus": 1.89, "young_moduli_along_x_y_z_GPa": [83.9, 83.9, 57.8], "linear_compressibilities_along_x_y_z_per_TPa": [3.42, 3.42, 6.52], "longitudinal_sound_speed_km_per_s": 4.24, "transverse_sound_speed_km_per_s": 2.36, "mean_sound_speed_km_per_s": 2.63, "debye_temperature_K": 277, "minimum_lattice_thermal_conductivity_W_per_m_K": 0.63}, "ground_state": {"method": "r²SCAN", "program": "our DFT code", "energy_above_hull_meV_per_atom": 46, "magnetic_order_without_4f_moments": "none"}, "notes_on_the_results": {"notes": ["The remaining notes are on the crystal's structure and ground state.", "The ground state's band edges weren't searched for again with spin–orbit coupling, so its gap with that may be too wide.", "At its size, the gap in r²SCAN is typically 20 to 40% too narrow, by our tests, and can be under half the real one."]}, "run_times": {"this_property": ["Our DFT code, r²SCAN relaxation in a fixed cell for the elastic constants, 4 runs (6 atoms, 384 k-points, 4 steps): 10 to 16 s each on 16 vCPUs (AMD EPYC), summing to 55 s."]}}